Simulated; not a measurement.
{"material": "amorphous SiO₂/largely crystalline HfO₂ with an oxide layer of 50% Ac and 50% Ce, at 3.6×10¹⁴ cations/cm²", "family": "thinner and thicker dipole layers between amorphous silica and largely crystalline hafnia", "design": {"dopant": "Ce", "codopant": "Ac", "share": 50, "cations": 4}, "added_cations_1e14_per_cm2": {"Ac": 1.81, "Ce": 1.81}, "method": "Learned potentials made this structure. NEP89 quenched the two films, and PET-MAD relaxed them, and then, with every mass set to 25 u, melted the middle of the stack at 5000 K, held it at 3200 K for 4.5 ps, cooled it to 1400 K in 9 ps and then to 100 K, and relaxed it. r²SCAN at 500 eV (PAW, Γ point, dipole correction) then relaxed it for up to 12 steps, towards 0.12 eV/Å. Atoms tagged 0 stayed where the potentials put them, and those tagged 2 moved as one body. The undoped stacks' and crystalline oxides' values were calculated beforehand in the DFT code, with the same PAW files. A threshold shift is the vacuum step of a blank, which is the same stack with a layer of HfO₂, less this stack's. The blank's layer has as many cations as this one. What HSE06 adds to the blank is taken from a blank with eight. No cell was tested for whether bonds still join the silica to the hafnia.", "check_against_measurements": "At this dose the method failed its check. With La, Al and Y, mean shifts from the blank were 0.165 V off, where predicting no shift gives 0.166, though the three came out in the measured order. From the stack with no layer, which wasn't the check's zero, they were 0.05 V off. The measured values were interpolated or scaled from other doses, and the other elements and quantities are unchecked at this one. No measured shift was compared for Ac. No measured shift was compared for Ce.", "limits": "There is no silicon channel, gate metal or fixed charge, and the layer was put at the interface by hand. The potentials have no explicit long-range electrostatics. PET-MAD's energies favour large dipoles more than r²SCAN's do, so it probably exaggerates differences between layers. The slab's free faces can set its gap. The melt's height is fixed by an assumed volume for each oxide, which the added thickness mostly repeats.", "note": "This is one small glass. Its step scatters from glass to glass by 0.6 to 1.2 V, depending on the layer, so only the mean of many is a prediction. A state's shares are as the DFT code divides it among the atoms, and another division would give other shares.", "zero_of_the_shifts": "The blank only adds HfO₂ to HfO₂, which should shift nothing, yet its vacuum step lies 0.21 ± 0.05 V from that of the stack with no layer, for an unknown cause. So the zero of these shifts is unsure by about that much, and those from the blank were mostly more negative than the measured ones.", "threshold_shift_of_all_cells_V": {"mean": -0.385, "standard_error": 0.079, "cells": 124, "mean_from_the_stack_with_no_layer": -0.179}, "r2SCAN": {"vacuum_step_hafnia_less_silica_eV": -1.994, "slab_gap_eV": 1.428, "highest_filled_state_shares": {"O": 0.94, "Si": 0.0, "Hf": 0.05, "Ac": 0.0, "Ce": 0.0}, "lowest_empty_state_shares": {"O": 0.04, "Si": 0.0, "Hf": 0.0, "Ac": 0.0, "Ce": 0.96}, "threshold_shift_V": 0.176, "largest_force_left_eV_per_angstrom": 0.445, "dopants": {"Ac": {"effective_coordination_number": 6.34, "oxygen_bond_angstrom": 2.577, "share_of_its_oxygens_on_Si": 0.36, "share_of_its_oxygens_on_Hf": 0.79}, "Ce": {"effective_coordination_number": 4.77, "oxygen_bond_angstrom": 2.231, "share_of_its_oxygens_on_Si": 0.8, "share_of_its_oxygens_on_Hf": 0.5}}, "Si_O_Si_bridges": 39, "oxygens_on_one_Si": 18, "O_O_bonds": 0}, "structure_from_the_learned_potentials": {"cell_angstrom": [10.5, 10.5, 28.0], "elements": "O O O Si O O Si Si O O O O O O Si O O Si Si O O O Si O O Si Si Si Si O O O Si Si O O O O O O O O O Si O Si O O O O O O Si Si Si O Si O Si O Si O O Si O Si Si O O O O O O O Hf Hf O O O Hf O O O Hf O Hf Hf O O O O Hf O Hf O O Hf O Hf O Hf O O Hf O Hf O O O O O O Hf O O O O Hf Hf Hf O O O O O Hf O Hf O O O Hf Hf Hf O O Hf O Hf O O O O O O O Ac Ac Ce O O O O O Ce", "tags": "01010100010011000111100111110000001010000111001100110011100000001111001121211112211112222111111121111222212212222111221122211112121121122122112111111111111", "positions_angstrom": [[1.491, 1.993, 8.739], [2.376, 3.879, 10.486], [9.067, 2.102, 5.233], [6.234, 9.391, 10.658], [9.126, 8.83, 7.39], [1.382, 4.45, 12.965], [10.117, 4.784, 8.114], [3.852, 3.66, 6.402], [1.049, 8.034, 7.457], [5.257, 8.42, 9.888], [8.272, 7.332, 5.39], [5.706, 0.946, 7.96], [7.464, 2.021, 9.8], [0.41, 10.096, 8.914], [5.2, 6.271, 7.016], [8.322, 10.027, 5.195], [3.523, 3.583, 7.962], [0.812, 0.895, 9.775], [2.677, 4.382, 12.024], [8.758, 3.446, 11.632], [9.66, 8.814, 12.037], [2.605, 4.09, 5.49], [10.39, 8.672, 8.393], [1.794, 0.542, 11.033], [9.312, 6.189, 11.804], [8.569, 1.947, 11.02], [7.734, 3.831, 14.936], [8.72, 4.909, 10.946], [1.323, 4.971, 5.864], [8.034, 4.657, 5.587], [4.728, 7.453, 6.01], [4.507, 6.543, 8.464], [7.152, 0.854, 8.711], [3.943, 8.838, 6.306], [2.786, 7.778, 10.135], [4.949, 4.838, 6.312], [9.743, 4.789, 9.674], [9.481, 3.463, 7.41], [6.614, 1.457, 5.514], [8.233, 0.871, 7.492], [0.058, 4.29, 5.124], [7.287, 9.968, 9.56], [5.18, 10.021, 16.438], [3.984, 7.917, 9.093], [1.112, 4.947, 7.492], [1.286, 8.006, 5.845], [9.968, 1.538, 10.356], [3.899, 1.915, 10.022], [4.82, 10.1, 5.88], [6.773, 6.34, 7.278], [7.141, 5.331, 11.057], [10.133, 7.714, 9.694], [9.26, 3.594, 5.793], [5.319, 1.043, 6.37], [2.829, 2.862, 9.256], [3.351, 8.37, 12.731], [5.336, 0.673, 15.271], [9.29, 6.03, 7.475], [9.034, 8.709, 5.766], [0.013, 8.662, 5.116], [8.076, 6.075, 6.394], [2.578, 8.879, 5.456], [1.52, 6.485, 5.367], [8.101, 0.973, 5.869], [3.741, 3.415, 12.887], [2.711, 7.331, 11.696], [10.199, 7.499, 11.309], [1.132, 7.152, 11.931], [3.565, 8.89, 7.885], [4.25, 2.17, 5.974], [5.444, 0.112, 11.35], [8.163, 0.89, 12.163], [6.942, 5.44, 22.177], [10.271, 3.504, 18.343], [4.229, 5.677, 22.277], [4.693, 9.409, 18.368], [4.834, 2.135, 15.822], [5.368, 2.612, 18.484], [0.407, 10.014, 18.509], [4.346, 1.774, 22.316], [8.253, 0.325, 22.319], [4.331, 0.163, 14.093], [7.596, 4.03, 19.075], [0.347, 1.586, 17.958], [2.577, 6.584, 16.698], [7.011, 7.367, 21.491], [1.447, 3.633, 20.708], [5.308, 7.39, 22.71], [0.027, 3.557, 22.296], [6.912, 0.657, 14.83], [2.311, 1.524, 18.25], [8.847, 1.187, 15.416], [8.162, 5.406, 14.712], [9.026, 9.217, 18.463], [8.291, 1.487, 19.952], [7.996, 8.214, 17.134], [9.604, 9.147, 22.112], [2.3, 7.022, 19.227], [3.773, 5.925, 18.213], [9.501, 5.626, 16.767], [9.309, 5.253, 18.654], [8.07, 8.125, 22.884], [8.356, 6.25, 20.346], [9.22, 5.176, 21.871], [5.737, 2.023, 20.884], [3.628, 2.875, 17.543], [2.76, 2.183, 21.235], [4.94, 5.464, 20.462], [6.453, 0.129, 18.768], [2.375, 5.089, 21.714], [3.024, 0.066, 22.476], [8.529, 9.08, 20.402], [6.431, 3.945, 20.729], [4.896, 6.061, 14.319], [3.467, 9.76, 20.084], [2.675, 3.554, 15.776], [10.303, 6.836, 22.357], [4.219, 9.003, 21.946], [8.231, 9.61, 13.054], [7.232, 2.097, 18.21], [4.677, 3.724, 22.791], [5.537, 0.084, 22.437], [8.065, 3.364, 21.775], [0.225, 1.881, 16.014], [8.962, 2.941, 14.33], [8.905, 7.279, 15.699], [10.137, 7.464, 18.692], [9.431, 1.868, 21.653], [7.665, 7.876, 14.179], [0.252, 0.419, 22.264], [2.914, 9.218, 17.321], [4.45, 4.097, 14.812], [6.873, 0.184, 20.811], [1.374, 8.006, 17.596], [2.766, 4.18, 18.959], [2.923, 7.417, 22.172], [1.733, 0.287, 20.743], [4.639, 4.7, 16.881], [1.339, 6.894, 20.965], [5.844, 8.838, 20.543], [0.432, 1.823, 20.194], [0.139, 5.218, 20.297], [0.881, 8.863, 21.08], [7.648, 3.031, 16.404], [6.34, 3.785, 14.133], [9.386, 10.032, 14.619], [0.536, 4.195, 15.077], [3.845, 8.24, 15.038], [3.684, 0.984, 11.919], [0.263, 7.936, 15.916], [3.407, 5.856, 11.877], [8.791, 0.704, 17.438], [5.001, 7.518, 18.126], [6.872, 8.509, 11.859], [6.657, 6.279, 12.925]]}, "structure_after_r2SCAN": {"cell_angstrom": [10.5, 10.5, 28.0], "elements": "O O O Si O O Si Si O O O O O O Si O O Si Si O O O Si O O Si Si Si Si O O O Si Si O O O O O O O O O Si O Si O O O O O O Si Si Si O Si O Si O Si O O Si O Si Si O O O O O O O Hf Hf O O O Hf O O O Hf O Hf Hf O O O O Hf O Hf O O Hf O Hf O Hf O O Hf O Hf O O O O O O Hf O O O O Hf Hf Hf O O O O O Hf O Hf O O O Hf Hf Hf O O Hf O Hf O O O O O O O Ac Ac Ce O O O O O Ce", "tags": "01010100010011000111100111110000001010000111001100110011100000001111001121211112211112222111111121111222212212222111221122211112121121122122112111111111111", "positions_angstrom": [[1.491, 1.993, 8.739], [2.368, 3.947, 10.354], [9.067, 2.102, 5.233], [6.223, 9.292, 10.567], [9.126, 8.83, 7.39], [1.203, 4.488, 12.738], [10.117, 4.784, 8.114], [3.852, 3.66, 6.402], [1.049, 8.034, 7.457], [4.946, 8.592, 9.972], [8.272, 7.332, 5.39], [5.706, 0.946, 7.96], [7.434, 1.979, 9.832], [0.396, 10.126, 8.844], [5.2, 6.271, 7.016], [8.322, 10.027, 5.195], [3.523, 3.583, 7.962], [0.78, 0.903, 9.725], [2.549, 4.464, 11.89], [8.73, 3.554, 11.522], [9.301, 8.853, 12.185], [2.605, 4.09, 5.49], [10.39, 8.672, 8.393], [1.738, 0.491, 10.986], [9.283, 6.258, 11.78], [8.608, 2.039, 10.986], [7.735, 3.985, 14.543], [8.763, 5.008, 10.844], [1.323, 4.971, 5.864], [8.034, 4.657, 5.587], [4.728, 7.453, 6.01], [4.507, 6.543, 8.464], [7.152, 0.854, 8.711], [3.943, 8.838, 6.306], [2.573, 7.734, 10.025], [4.949, 4.838, 6.312], [9.873, 4.854, 9.678], [9.481, 3.463, 7.41], [6.614, 1.457, 5.514], [8.233, 0.871, 7.492], [0.058, 4.29, 5.124], [7.22, 9.9, 9.456], [5.409, 10.246, 16.143], [3.843, 7.873, 9.072], [1.112, 4.947, 7.492], [1.286, 8.006, 5.845], [9.966, 1.624, 10.262], [3.862, 1.875, 10.05], [4.82, 10.1, 5.88], [6.773, 6.34, 7.278], [7.188, 5.418, 10.788], [10.057, 7.844, 9.758], [9.26, 3.594, 5.793], [5.319, 1.043, 6.37], [2.823, 2.854, 9.234], [3.364, 8.609, 12.512], [5.375, 0.947, 15.056], [9.29, 6.03, 7.475], [9.034, 8.709, 5.766], [0.013, 8.662, 5.116], [8.076, 6.075, 6.394], [2.578, 8.879, 5.456], [1.52, 6.485, 5.367], [8.101, 0.973, 5.869], [3.65, 3.54, 12.718], [2.561, 7.502, 11.646], [10.035, 7.686, 11.386], [1.001, 7.526, 12.044], [3.565, 8.89, 7.885], [4.25, 2.17, 5.974], [5.804, -0.042, 11.632], [8.346, 1.044, 12.206], [6.935, 5.886, 21.752], [10.31, 3.98, 17.637], [4.223, 6.123, 21.852], [4.768, 9.773, 18.064], [4.956, 2.381, 15.727], [5.442, 3.442, 18.278], [0.576, 10.554, 18.43], [4.34, 2.22, 21.891], [8.247, 0.771, 21.894], [4.263, 0.47, 13.964], [7.726, 4.479, 18.674], [0.364, 1.976, 17.583], [2.567, 7.034, 16.366], [7.005, 7.813, 21.065], [1.441, 4.079, 20.282], [5.302, 7.836, 22.284], [0.021, 4.003, 21.871], [6.863, 0.947, 14.408], [2.324, 1.964, 17.984], [8.879, 1.34, 15.106], [8.116, 5.567, 14.374], [9.325, 9.484, 18.089], [8.258, 1.946, 19.537], [7.893, 8.473, 17.111], [9.598, 9.593, 21.687], [2.55, 7.504, 18.93], [3.882, 6.294, 17.918], [9.596, 6.334, 16.335], [9.352, 5.737, 18.2], [8.064, 8.571, 22.458], [8.35, 6.696, 19.92], [9.213, 5.622, 21.445], [5.73, 2.469, 20.458], [3.648, 3.278, 17.297], [2.754, 2.629, 20.809], [4.934, 5.91, 20.037], [6.214, 0.771, 18.407], [2.369, 5.535, 21.288], [3.018, 0.512, 22.051], [8.522, 9.526, 19.976], [6.425, 4.391, 20.303], [4.872, 6.122, 13.899], [3.467, 10.185, 19.687], [2.696, 3.74, 15.526], [10.296, 7.282, 21.931], [4.213, 9.45, 21.521], [7.693, 9.803, 12.913], [7.177, 2.562, 17.861], [4.67, 4.17, 22.366], [5.531, 0.53, 22.011], [8.058, 3.81, 21.35], [0.264, 1.953, 15.604], [8.998, 3.104, 14.035], [8.708, 7.983, 15.459], [10.435, 7.8, 18.637], [9.425, 2.315, 21.228], [7.008, 8.147, 14.197], [0.246, 0.865, 21.838], [3.058, 9.686, 16.959], [4.435, 4.227, 14.505], [6.867, 0.63, 20.385], [1.584, 8.464, 17.36], [2.736, 4.625, 18.588], [2.916, 7.863, 21.747], [1.727, 0.733, 20.318], [4.578, 5.106, 16.464], [1.333, 7.34, 20.54], [5.838, 9.284, 20.118], [0.377, 2.354, 19.76], [0.107, 5.576, 19.852], [0.875, 9.309, 20.654], [7.66, 3.241, 16.022], [6.332, 3.901, 13.754], [8.935, 9.919, 14.538], [0.457, 4.482, 14.934], [4.257, 8.365, 14.876], [3.681, 0.728, 11.819], [-0.092, 8.927, 16.309], [3.162, 5.997, 11.827], [8.827, 1.006, 17.128], [5.075, 7.874, 17.627], [6.929, 8.262, 11.578], [6.675, 6.274, 12.71]]}, "run_times": ["melt and quench of 2 cells with the learned potential PET-MAD, 64 runs (155 atoms): 1,849 to 4,348 s each on 4 vCPUs (AMD EPYC, Intel Xeon).", "r²SCAN relaxation, 128 runs (155 atoms): 403 to 8,822 s each on 16 vCPUs (AMD EPYC, Intel Xeon).", "HSE06 single point, 4 runs (155 atoms): 722 to 1,228 s each on 16 vCPUs (AMD EPYC, Intel Xeon)."]}